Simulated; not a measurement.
{"formula": "Pd2Ge", "space_group": "P-62m", "property": "relaxed structure and ground state", "method": {"name": "rev-vdW-DF2", "program": "VASP 6.6.1", "in_general": "The crystal is relaxed with density functional theory in VASP, a plane-wave PAW code, using rev-vdW-DF2, a nonlocal van der Waals functional, with spin. DFT starts from a learned potential's guess (PET-MAD or PET-OMat) where that lies near the starting structure, and from the starting structure too where the guess goes far. A few collinear magnetic orders are tried wherever a moment survives, and the relaxation keeps the starting symmetry unless such an order lowers it. All this is at 0 K, for perfectly ordered crystals, without zero-point energy, spin–orbit coupling or a Hubbard U. VASP gives the energies, forces and stresses, and our own optimiser moves the atoms and the cell, with the stress corrected for the finite cutoff."}, "values": {"volume_Å3_per_atom": 15.11, "density_g_per_cm3": 10.46, "formation_energy_eV_per_atom": -0.528, "band_gap_eV": 0.0, "magnetic_order": "none"}, "structure": {"cell": {"a": 6.762, "c": 3.434}, "sites": [["Pd", "3f", 0.3902, 0, 0], ["Pd", "3g", 0.7291, 0, 0.5], ["Ge", "1a", 0, 0, 0], ["Ge", "2d", "1/3", "2/3", 0.5]], "relaxed_in": "rev-vdW-DF2", "starting_structure": "a calculated one from the Materials Project", "before_relaxation": {"space_group": "P-62m", "cell": {"a": 6.693, "c": 3.498}, "sites": [["Pd", "3f", 0.3936, 0, 0], ["Pd", "3g", 0.7334, 0, 0.5], ["Ge", "1a", 0, 0, 0], ["Ge", "2d", "1/3", "2/3", 0.5]]}}, "notes_on_the_results": {"notes": ["Relaxed Pd₂Ge: space group P-62m, 9 atoms in the primitive cell, 15.11 Å³ per atom, 10.46 g/cm³", "Neighbours: Pd1 has 5 Ge (1 at 2.64 and 4 at 2.70 Å) and 6 Pd (2 at 2.86 and 4 at 2.90 Å). Pd2 has 4 Ge (2 at 2.49 and 2 at 2.51 Å) and 6 Pd (2 at 2.86 and 4 at 2.90 Å). Ge1 has 9 Pd (6 at 2.51 and 3 at 2.64 Å) [tricapped trigonal prism]. Ge2 has 9 Pd (3 at 2.49 and 6 at 2.70 Å). The shortest Ge–Ge distance is 3.43 Å.", "Formation energy: −0.528 eV per atom, from fcc Pd (space group Fm-3m, ferromagnetic in rev-vdW-DF2, unlike the real metal) and Ge (space group Fd-3m).", "Magnetism: no moments. No lower state came from starting with parallel spins.", "Band gap (rev-vdW-DF2): none, so it is a metal. Its electrons could fill whole bands, but these overlap the next by at least 1.91 eV. The density of states at the Fermi level, averaged over about 0.1 eV, is 0.22 per eV per atom."]}, "run_times": {"this_calculation": ["VASP, rev-vdW-DF2 single point, 4 runs (9 atoms): from 51 s (45 k-points, spin-polarised, light settings) to 92 s (432 k-points) on 16 vCPUs, summing to 4.8 min.", "The learned potential PET-OMat, finite-difference Hessian to precondition DFT's relaxation, 2 runs (9 atoms): 11 to 15 s each on 4 vCPUs (AMD EPYC).", "VASP, rev-vdW-DF2 relaxation, 2 runs (9 atoms): 5.6 min (225 k-points, 5 steps) and 6.0 min (432 k-points, 4 steps) on 16 vCPUs (AMD EPYC).", "VASP, rev-vdW-DF2 single point with band energies (9 atoms, 432 k-points, bands at 98 k-points): 3.8 min on 16 vCPUs (Intel Xeon).", "Together these used 5.4 vCPU-hours."]}}